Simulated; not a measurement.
{"formula": "Tl3Er3ZrSe8", "space_group": "R-3m", "property": "relaxed structure and formation energy", "method": {"name": "r²SCAN+rVV10", "program": "our DFT code"}, "notes": ["A learned potential took the relaxation's first steps, and DFT finished it. No distortion of lower symmetry was looked for, except any that an order of spins or orbitals brings, so the crystal may be unstable against one.", "The values with spin–orbit coupling rest on a further run, with no atom moved. All the others leave it out. In our tests on six compounds, our DFT code and VASP differed by 0.01 eV per atom on average in the coupling's effect on the formation energy.", "The hull is built from a list of measured and predicted phases of these elements, in the same method. Most of those were relaxed by a learned potential and then loosely by DFT, which in a few left the potential's cell as it was.", "A label such as Se1 counts that element's sites, in the structure's order.", "Our list of phases has no other structure of this formula, so none was compared.", "Er is calculated as trivalent, with its 4f electrons held in the core, so their moment and levels are left out. Its PAW file is pslibrary's, regenerated with an added f projector that was set by agreement with VASP.", "Holding 4f in the core leaves false steps in formation energy from one lanthanide to the next. The energy above the hull mostly cancels these steps. A frozen 4f shell overstates the lanthanides' contraction. In our r²SCAN tests against measured cells, insulators' volumes were typically 2% too large with Pr or Nd and 1 to 2% too small with Dy to Tm, against 0.5% too large with Y, La or Lu.", "Without spin–orbit coupling, a narrow gap in r²SCAN+rVV10 of a compound of Sb, Te, Hg or Tl can be too wide as well as too narrow.", "Its values with spin–orbit coupling are our DFT code's without it, plus the changes that VASP finds in r²SCAN, since our DFT code can't add it with our PAW files that hold 4f electrons in the core."], "values": {"formation_energy_eV_per_atom": -1.583, "energy_above_hull_meV_per_atom": 11, "band_gap_eV": 0.88, "gap_is_direct": true, "least_direct_gap_eV": 0.88, "density_g_per_cm3": 7.03, "volume_Å3_per_atom": 28.93, "magnetic_order_without_4f_moments": "none", "formation_energy_with_spin_orbit_eV_per_atom": -1.555, "band_gap_with_spin_orbit_eV": 0.82, "least_direct_gap_with_spin_orbit_eV": 0.82, "dimensions_of_bonding": 3, "is_polar": false, "nearest_neighbours_Å": {"Zr–Se": 2.73, "Er–Se": 2.81, "Tl–Se": 3.26}, "neighbours": {"Tl": "6 Se at 3.26 Å", "Er": "6 Se (2 at 2.81 and 4 at 2.83 Å) [ErSe₆ octahedron, angles 85 to 95°]", "Zr": "6 Se at 2.73 Å [ZrSe₆ octahedron]", "Se1": "3 Er at 2.81 Å and 3 Tl at 3.26 Å", "Se2": "1 Zr at 2.73 Å, 2 Er at 2.83 Å and 2 Tl at 3.26 Å"}, "lowest_mixture_of_other_formulas": [{"formula": "TlErSe2", "space_group": "R-3m", "share_of_atoms": 0.8, "formation_energy_eV_per_atom": -1.601, "structure_is_from": "the Materials Project"}, {"formula": "ZrSe2", "space_group": "P-3m1", "share_of_atoms": 0.2, "formation_energy_eV_per_atom": -1.57, "structure_is_from": "the Materials Project"}], "energy_above_that_mixture_meV_per_atom": 11}, "structure": {"cell": {"a": 8.042, "c": 23.246}, "sites": [["Tl", "9d", 0.5, 0, 0.5], ["Er", "9e", 0.5, 0, 0], ["Zr", "3a", 0, 0, 0], ["Se", "6c", 0, 0, 0.2653], ["Se", "18h", 0.161, 0.839, 0.0667]], "relaxed_in": "r²SCAN+rVV10", "before_relaxation": {"source": "a calculated one from the Alexandria database", "space_group": "R-3m", "cell": {"a": 8.139, "c": 23.605}, "sites": [["Tl", "9d", 0.5, 0, 0.5], ["Er", "9e", 0.5, 0, 0], ["Zr", "3a", 0, 0, 0], ["Se", "6c", 0, 0, 0.2657], ["Se", "18h", 0.1606, 0.8394, 0.066]]}}, "notes_on_the_results": {"notes": ["Through its 6 Se, Tl shares edges with 4 Tl, 4 Er and 2 Zr, and corners with 6 Er. Through its 6 Se, Er shares edges with 4 Tl, 4 Er and 2 Zr, and corners with 6 Tl. Through its 6 Se, Zr shares edges with 6 Tl and 6 Er.", "The formation energy is relative to hcp Tl, hcp Er (taken without spin, though weak 5d moments would lower that metal by about 20 meV per atom in r²SCAN with 4f frozen), ω-Zr (lower in r²SCAN+rVV10 than its usual form) and trigonal Se.", "No moments survive from a start with parallel spins.", "The band gap is direct, at the zone-boundary point k = (0, 0, 1.5). Here k is in the reciprocal axes of the conventional cell.", "In VASP's r²SCAN, the gap with spin–orbit coupling is 0.85 eV, against 0.91 eV without it."], "on_the_method": {"known_error": "On compounds with a large volume per atom in our tests, it missed measured formation enthalpies by 0.06 eV per atom and volumes by 1.7% on average. Its competing phases and elements may have used any of our builds. Put on one zero, their energies agreed within 0.13 meV per atom in nine of ten, but about one magnetic run in fifty ended in another state."}}, "run_times": {"relaxation_and_ground_state": ["The learned potential PET-OMat, first guess at the structure, which DFT may not use (15 atoms): 12 s on 4 vCPUs (AMD EPYC).", "Our DFT code, r²SCAN+rVV10 single point (15 atoms, 25 k-points, spin-polarised): 29 s on 4 vCPUs (Intel Xeon).", "Our DFT code, r²SCAN+rVV10 relaxation, 2 runs (15 atoms): 16 s (108 k-points, 2 steps) and 35 s (25 k-points, 6 steps) on 16 vCPUs (Intel Xeon).", "Our DFT code, r²SCAN+rVV10 single point with band energies (15 atoms, 25 k-points, bands at 37 k-points): 11 s on 16 vCPUs (Intel Xeon).", "Our DFT code, r²SCAN+rVV10 single point with band energies, 2 runs (15 atoms, 25 k-points): 24 s (bands at 11 k-points) and 24 s (bands at 10 k-points) on 4 vCPUs (Intel Xeon)."]}}